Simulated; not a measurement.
{"formula": "C24H16Cd2N14O6", "space_group": "P-1", "property": "refractive index and optical absorption", "method": {"name": "r²SCAN+rVV10 by independent particles, moved to HSE06's gap, without excitons, local fields, phonons or spin–orbit coupling", "program": "dft", "known_error": "In our tests on 54 crystals with direct gaps over 1.2 eV, it missed the refractive index measured below the gap by 3% on average, while Abbe numbers were about a quarter too high, and absorption near the edge was often only half the measured."}, "notes": ["Local fields would lower the index and the absorption most for light polarised perpendicular to its chains.", "The onsets share the error of HSE06's gap. In our tests on 150 semiconductors to which it gave 1 to 4 eV, HSE06 missed the measured gap by 0.3 eV on average, and was up to about 1 eV too narrow in ionic ones.", "Coordinates of k are in the reciprocal axes of the conventional cell.", "The remaining notes are on the crystal's structure and ground state.", "r²SCAN makes azides too stable beside N₂. So an azide can seem stable though the real one would release energy by giving off N₂.", "The gap in r²SCAN+rVV10 is typically 20 to 30% too narrow, by our tests."], "structure": {"cell": {"a": 6.23, "b": 10.578, "c": 11.121, "alpha": 107.81, "beta": 95.4, "gamma": 107.08}, "sites": [["Cd", "2i", 0.1877, 0.3174, 0.1973], ["C", "2i", 0.0496, 0.5623, 0.1315], ["C", "2i", 0.0888, 0.3969, 0.9468], ["C", "2i", 0.1243, 0.6232, 0.2738], ["C", "2i", 0.1541, 0.7628, 0.3445], ["C", "2i", 0.1967, 0.2875, 0.9031], ["C", "2i", 0.2255, 0.8116, 0.4771], ["C", "2i", 0.2455, 0.585, 0.4583], ["C", "2i", 0.2698, 0.7212, 0.5355], ["C", "2i", 0.2866, 0.1055, 0.9435], ["C", "2i", 0.2897, 0.2669, 0.793], ["C", "2i", 0.3736, 0.0739, 0.8316], ["C", "2i", 0.3755, 0.1567, 0.7561], ["O", "2i", 0.2015, 0.2735, 0.3938], ["O", "2i", 0.2156, 0.1025, 0.2299], ["O", "2i", 0.2086, 0.0783, 0.4174], ["N", "2i", 0.1298, 0.4603, 0.074], ["N", "2i", 0.1744, 0.537, 0.3306], ["N", "2i", 0.2013, 0.21, 0.9789], ["N", "2i", 0.2179, 0.7606, 0.8555], ["N", "2i", 0.2081, 0.1495, 0.3485], ["N", "2i", 0.3149, 0.6813, 0.8172], ["N", "2i", 0.4111, 0.6015, 0.778], ["H", "2i", 0.1282, 0.8348, 0.2984], ["H", "2i", 0.2452, 0.9195, 0.5325], ["H", "2i", 0.2829, 0.5116, 0.4998], ["H", "2i", 0.2833, 0.0446, 1.0065], ["H", "2i", 0.2933, 0.3348, 0.7369], ["H", "2i", 0.3241, 0.7553, 0.6387], ["H", "2i", 0.4401, 0.9876, 0.8067], ["H", "2i", 0.4418, 0.1368, 0.6684]], "relaxed_in": "r²SCAN+rVV10", "starting_structure": "a measured one from the Crystallography Open Database"}, "values": {"refractive_index_at_long_wavelengths": 1.89, "electronic_permittivity": 3.58, "refractive_index_at_589_nm": 1.99, "refractive_index_at_589_nm_by_polarisation": {"at 41° from a": 1.63, "at 23° from c": 2.06, "at 43° from b": 2.22}, "birefringence_at_long_wavelengths": 0.514, "birefringence_at_589_nm": 0.596, "abbe_number": 10, "onset_of_direct_absorption_at_1_per_μm_eV": 3.0, "onset_above_band_gap_eV": 0.05, "onset_of_direct_absorption_at_10_per_μm_eV": 3.16, "direct_absorption_at_589_nm_per_μm": 0, "efficiency_of_an_ideal_solar_cell_0.5_μm_thick_by_direct_absorption_percent": 4.2}, "ground_state": {"method": "r²SCAN+rVV10", "program": "dft", "energy_above_hull_meV_per_atom": 384, "magnetic_order": "none"}, "notes_on_the_results": {"notes": ["Every transition is moved up by 0.85 eV, which makes the least direct gap 2.98 eV, as in HSE06. The band gap in HSE06 is 2.95 eV, and without phonons nothing is absorbed between the two.", "The transition across r²SCAN+rVV10's least direct gap, at the zone-boundary point k = (0, 0.5, 0), is weak: its Kane energy 2|p|²/m is 0.08 eV, as a mean over polarisations. The first transition at that point whose mean Kane energy is 1 eV or more lies 2.87 eV higher.", "Some polarisation reaches 1 per μm at 2.98 eV, and at 3.13 eV all of them do, a spread of 0.15 eV. The first polarisation lies at 41° from a and the last nearly perpendicular to the ac plane, 73° apart.", "Up to 10 eV, the mean ε₂, smoothed by 0.1 eV, has peaks of 3.9 at 3.7 eV, 2.4 at 4.7 eV, 4.9 at 6.1 eV and 5.2 at 6.8 eV.", "Sunlight (AM1.5G) offers 2.1 mA/cm² above the band gap of 2.95 eV, of which a film 500 nm thick on a mirror, with no reflection at its front, absorbs 1.7. With only the radiative loss of a perfect absorber with that gap, a film's efficiency would be 4.2%.", "The remaining notes are on the crystal's structure and ground state.", "Its volume ends 6% smaller than in the measured structure from which it began. The calculation leaves out thermal and zero-point expansion."]}, "run_times": {"this_property": ["HSE06 single point with band energies (62 atoms, 16 k-points, bands at 4 k-points): 42 s on 32 vCPUs (AMD EPYC).", "r²SCAN+rVV10 single point with independent-particle optics (62 atoms, 36 k-points, 18-point k-mesh for the optics, 284 bands, k·p interpolation between the k-points): 64 s on 16 vCPUs (AMD EPYC).", "r²SCAN+rVV10 single point with independent-particle optics (62 atoms, 36 k-points, 1 k-point for the optics, 81 empty bands): 47 s on 16 vCPUs (AMD EPYC).", "Together these used 52 vCPU-minutes."]}}